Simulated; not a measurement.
{"formula": "RhSnSbO6", "space_group": "P4_2nm", "property": "band gap under pressure", "method": {"name": "r²SCAN, from cells of slightly less and more volume with the shape and atoms relaxed, at 0 K", "program": "dft", "known_error": "In our tests of r²SCAN on nine mostly stiff crystals without moments, the gap's dE/d ln V was on average 1.0 eV from the measured one and its dE/dP 7 meV per GPa, though a soft crystal's error per GPa can be many times that."}, "notes": ["The slopes leave out spin–orbit coupling, which can change them.", "The remaining notes are on the crystal's structure and ground state.", "In our tests on compounds of Rh, Ir, Pd, Pt or Au with oxygen or a halogen, the gap in r²SCAN was typically 30 to 50% narrower than HSE06's, which may itself be too wide."], "structure": {"cell": {"a": 4.673, "c": 9.451}, "sites": [["Rh", "2a", 0, 0, 0], ["Sn", "2a", 0, 0, 0.3331], ["Sb", "2a", 0, 0, 0.6657], ["O", "4c", 0.1891, 0.1891, 0.8299], ["O", "4c", 0.193, 0.193, 0.5037], ["O", "4c", 0.1972, 0.1972, 0.1659]], "relaxed_in": "r²SCAN", "starting_structure": "a calculated one from the Alexandria database"}, "values": {"gap_slope_with_pressure_meV_per_GPa": 31.8, "gap_slope_with_log_volume_eV": -6.97, "least_direct_gap_slope_with_log_volume_eV": -5.59, "hydrostatic_bulk_modulus_GPa": 219}, "ground_state": {"method": "r²SCAN", "program": "dft", "energy_above_hull_meV_per_atom": 2, "band_gap_eV": 1.3, "band_gap_with_spin_orbit_eV": 1.31, "magnetic_order": "none"}, "notes_on_the_results": {"notes": ["With 2% less and more volume (steps of 0.02 in ln V), and the shape and atoms relaxed, the pressure changes by +4.60 and −4.16 GPa, which is a bulk modulus of 219 GPa. Each 1% of volume changes a by 0.40% and c by 0.20%.", "The r²SCAN gap changes by +141 meV when squeezed and by −138 meV when stretched, so dE/d ln V is −6.97 eV and dE/dP is 31.8 meV per GPa.", "The least direct gap changes by +115 meV when squeezed and by −109 meV when stretched, so its dE/d ln V is −5.59 eV and its dE/dP is 25.5 meV per GPa."]}, "run_times": {"this_property": ["r²SCAN relaxation in a fixed cell, 5 runs (18 atoms, 192 k-points): from 13 s (1 step) to 21 s (5 steps) on 16 vCPUs (AMD EPYC), summing to 84 s.", "r²SCAN single point with band energies, 3 runs (18 atoms, 75 k-points, bands at 31 k-points): 24 to 26 s each on 4 vCPUs (AMD EPYC), summing to 76 s.", "Together these used 27 vCPU-minutes."]}}